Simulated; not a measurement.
{"formula": "CaMnAl11", "space_group": "C2/m", "property": "Bader charges", "method": {"name": "r²SCAN, with Bader's analysis of the density", "program": "our DFT code", "known_error": "In our tests on over 100 crystals, our DFT code's and VASP's mean charges of an element differed by 0.01 e in the median, and by about 0.3 e at most, in perchlorates, where our DFT code's match a calculation with all the electrons."}, "notes": ["Sites are numbered by element in the order of the structure's list, and are given only where an element's atoms differ by 0.05 e or more.", "A Bader charge is not an oxidation state: in a salt it's usually smaller, and in an alloy it also counts how the atoms share the space.", "Our own script averages the atoms' charges, and gives any maximum of the density on a bond between two like atoms of a non-metal or metalloid to those atoms.", "Electrons between the atoms, as in an electride, count as an atom's unless the density has a maximum there.", "The remaining notes are on the crystal's structure and ground state.", "r²SCAN can give a metal moments that are too large, or that the real one lacks, and can choose the wrong order."], "values": {"mean_charges_e": {"Ca": 1.33, "Mn": -1.17, "Al": -0.01}, "charges_of_unlike_sites_e": {"Al1": 0.01, "Al2": -0.28, "Al3": -0.08, "Al4": 0.18}, "mean_basin_volumes_Å3": {"Ca": 13.9, "Mn": 19.3, "Al": 17.0}}, "structure": {"cell": {"a": 5.215, "b": 12.85, "c": 7.034, "beta": 110.7}, "sites": [["Ca", "2a", 0, 0, 0], ["Mn", "2d", 0, 0.5, 0.5], ["Al", "2c", 0, 0, 0.5], ["Al", "4e", 0.25, 0.25, 0], ["Al", "8j", 0.1052, 0.3911, 0.2261], ["Al", "8j", 0.189, 0.1736, 0.36]], "relaxed_in": "r²SCAN", "starting_structure": "a calculated one from the Alexandria database"}, "ground_state": {"method": "r²SCAN", "program": "our DFT code", "energy_above_hull_meV_per_atom": 21, "magnetic_order": "antiferromagnetic"}, "run_times": {"this_property": ["Our DFT code, r²SCAN single point with Bader charges (26 atoms, 240 k-points, spin-polarised): 49 s on 16 vCPUs (AMD EPYC)."]}}